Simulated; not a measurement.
{"formula": "NdGaO3", "space_group": "Pnma", "property": "the optical frequencies, with the atoms that move in each", "method": {"name": "lattice dynamics at Γ, starting from the crystal as relaxed in optB88-vdW", "program": "VASP 6.6.1", "run_in": "optB88-vdW", "as_run": ["VASP calculated the vibrations at Γ from displacements in optB88-vdW, for the relaxed crystal."], "in_general": "The harmonic frequencies at the zone centre of the primitive cell are calculated in the ground state's own method and magnetic order, for a metal or an insulator. They leave out the longitudinal shift, anharmonicity and the rest of the zone, so they can't show that a crystal is stable. Against 15 or more crystals' measurements, r²SCAN's and HSE06's highest frequency was typically 2 or 3% off, more if soft. Our DFT code gives the force constants, or VASP the forces on displaced atoms, from which our own scripts take them. The scripts impose the crystal's symmetry and the acoustic sum rule, and find the modes.", "caveats": ["Our PAW files hold the 4f electrons of Nd in the core, as those of a trivalent ion, so its 4f moments and levels are left out unless a method treats that shell by name."]}, "notes": ["VASP calculated the vibrations at Γ from displacements in optB88-vdW, for the relaxed crystal."], "values": {"lowest_optical_vibration_at_Γ_in_cm⁻¹": 92, "highest_vibration_at_Γ_without_the_longitudinal_shift_in_cm⁻¹": 648}, "structure": {"cell": {"a": 5.59, "b": 7.777, "c": 5.461}, "sites": [["Nd", "4c", 0.0503, 0.25, 0.4879], ["Ga", "4a", 0, 0, 0], ["O", "4c", 0.4791, 0.25, 0.5852], ["O", "8d", 0.2074, 0.5454, 0.708]], "relaxed_in": "optB88-vdW", "starting_structure": "a measured one from the Crystallography Open Database"}, "notes_on_the_results": {"notes": ["Optical vibrations at Γ in cm⁻¹, each with the element that has the largest share of its kinetic energy: 92 (86% Nd), 101 (93% Nd), 110 (97% Nd), 113 (75% Nd), 115 (75% Nd), 144 (98% Nd), 146 (90% Nd), 156 (83% Ga), 157 (99% Nd), 161 (75% Ga), 165 (92% Nd), 172 (42% Ga), 175 (38% Ga), 177 (51% Ga), 183 (96% Ga), 212 (99% O), 230 (67% Ga), 233 (87% O), 241 (69% Ga), 246 (100% O), 249 (61% O), 253 (57% Ga), 266 (56% O), 275 (64% O), 277 (77% Ga), 280 (58% Ga), 282 (70% Ga), 288 (100% O), 297 (71% Ga), 312 (69% O), 318 (98% O), 336 (96% O), 336 (82% O), 337 (86% O), 346 (97% O), 352 (91% O), 354 (98% O), 369 (100% O), 371 (99% O), 371 (87% O), 375 (100% O), 419 (90% O), 443 (99% O), 449 (100% O), 455 (97% O), 459 (100% O), 505 (100% O), 511 (90% O), 512 (96% O), 514 (97% O), 532 (96% O), 538 (98% O), 547 (98% O), 562 (98% O), 590 (97% O), 624 (100% O), 648 (100% O). In a polar crystal these are the transverse frequencies.", "Each element's frequency in cm⁻¹, if one of its atoms moved in every primitive cell, all in step, with the other atoms held, as a root mean square over sites and directions: Nd 150, Ga 241 and O 413. The root mean square of all the frequencies at Γ, with the three acoustic ones as zero, is 344 cm⁻¹."]}, "run_times": {"this_calculation": ["VASP, optB88-vdW forces in one displaced cell for Γ phonons, 20 runs (20 atoms, 36 k-points): 93 s to 6.8 min each on 16 vCPUs, summing to 61 min."]}}